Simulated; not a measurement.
{"formula": "C15H20N2O", "space_group": "Cc", "property": "refractive index and optical absorption", "method": {"name": "r²SCAN+rVV10 by independent particles, moved to HSE06's gap, without excitons, local fields, phonons or spin–orbit coupling", "program": "dft", "known_error": "In our tests on three crystals of molecules or rare-gas atoms the refractive index was 6 to 9% too high, partly because their relaxed cells are denser than the measured ones."}, "notes": ["Local fields, which are strong in a molecule or a molecular ion, would lower the index most along its bonds, and can halve the birefringence, though they hardly changed a carbonate's.", "The onsets rest on HSE06's gap, which is too narrow in such crystals, and leave out excitons, which lower a real edge and so take back much of that error, or reverse it. In our two tests, that gap lay 0.3 and 0.4 eV above the measured edge of absorption.", "Coordinates of k are in the reciprocal axes of the conventional cell.", "The remaining notes are on the crystal's structure and ground state.", "In a crystal of molecules, the gap in r²SCAN+rVV10 was typically 35 to 45% narrower than by G₀W₀ in our tests."], "values": {"refractive_index_at_long_wavelengths": 1.72, "electronic_permittivity": 2.98, "refractive_index_at_589_nm": 1.77, "refractive_index_at_589_nm_by_polarisation": {"along b": 1.67, "nearly perpendicular to the ab plane": 1.78, "at 4° from a": 1.85}, "birefringence_at_long_wavelengths": 0.158, "birefringence_at_589_nm": 0.181, "abbe_number": 22, "onset_of_direct_absorption_at_1_per_μm_eV": 4.36, "onset_above_band_gap_eV": 0.03, "onset_of_direct_absorption_at_10_per_μm_eV": 4.38, "direct_absorption_at_589_nm_per_μm": 0, "efficiency_of_an_ideal_solar_cell_0.5_μm_thick_by_direct_absorption_percent": 0.0}, "structure": {"cell": {"a": 10.085, "b": 12.843, "c": 10.442, "beta": 108.7}, "sites": [["C", "4a", 0, 0.0066, 0], ["C", "4a", 0.0532, 0.0409, 0.1475], ["C", "4a", 0.0587, 0.4279, 0.4292], ["C", "4a", 0.0739, 0.4754, 0.5542], ["C", "4a", 0.1943, 0.095, 0.179], ["C", "4a", 0.1973, 0.4683, 0.0842], ["C", "4a", 0.197, 0.241, 0.6989], ["C", "4a", 0.2069, 0.1994, 0.8245], ["C", "4a", 0.2587, 0.1337, 0.3233], ["C", "4a", 0.3103, 0.2323, 0.6508], ["C", "4a", 0.3271, 0.1475, 0.8991], ["C", "4a", 0.3736, 0.4348, 0.9646], ["C", "4a", 0.4011, 0.1833, 0.3433], ["C", "4a", 0.431, 0.1798, 0.7252], ["C", "4a", 0.4401, 0.135, 0.8501], ["H", "4a", 0.018, 0.327, 0.1859], ["H", "4a", 0.0065, 0.4716, 0.6158], ["H", "4a", 0.0636, 0.0272, 0.7132], ["H", "4a", 0.0832, 0.0361, 0.476], ["H", "4a", 0.1029, 0.281, 0.6396], ["H", "4a", 0.1205, 0.2068, 0.8642], ["H", "4a", 0.1844, 0.1613, 0.1101], ["H", "4a", 0.1878, 0.19, 0.3464], ["H", "4a", 0.2213, 0.4215, 0.2642], ["H", "4a", 0.2677, 0.0402, 0.1568], ["H", "4a", 0.2697, 0.0688, 0.3941], ["H", "4a", 0.3038, 0.2668, 0.5542], ["H", "4a", 0.3325, 0.1146, 0.9959], ["H", "4a", 0.346, 0.408, 0.8601], ["H", "4a", 0.3908, 0.2493, 0.2747], ["H", "4a", 0.3958, 0.3662, 0.0299], ["H", "4a", 0.4501, 0.2111, 0.4467], ["H", "4a", 0.4732, 0.1269, 0.3227], ["H", "4a", 0.4759, 0.4255, 0.4329], ["H", "4a", 0.4773, 0.4071, 0.6699], ["O", "4a", 0.2628, 0.4079, 0.1874], ["N", "4a", 0.166, 0.4532, 0.3851], ["N", "4a", 0.2496, 0.4826, 0.9812]], "relaxed_in": "r²SCAN+rVV10", "starting_structure": "a measured one from the Crystallography Open Database"}, "ground_state": {"method": "r²SCAN+rVV10", "program": "dft", "energy_above_hull_meV_per_atom": 135, "magnetic_order": "none"}, "notes_on_the_results": {"notes": ["Every transition is moved up by 0.83 eV, which makes the least direct gap 4.36 eV, as in HSE06. The band gap in HSE06 is 4.33 eV, and without phonons nothing is absorbed between the two.", "The transition across r²SCAN+rVV10's least direct gap, at a point near k = (0.01, 0.28, −0.01), is weak: its Kane energy 2|p|²/m is 0.31 eV, as a mean over polarisations. The first transition at that point whose mean Kane energy is 1 eV or more lies 0.20 eV higher. But absorption is strong just above that gap, so the transition across the least direct gap doesn't describe the edge.", "Up to 11 eV, the mean ε₂, smoothed by 0.1 eV, has 5 peaks, of which the lowest in energy and the most prominent are 3.7 at 4.5 eV, 1.9 at 5.5 eV, 2.5 at 6.2 eV and 2.1 at 6.8 eV.", "The remaining notes are on the crystal's structure and ground state.", "Its volume ends 5% smaller than in the measured structure from which it began. The calculation leaves out thermal and zero-point expansion."]}, "run_times": {"this_property": ["HSE06 single point with band energies (76 atoms, 12 k-points, bands at 4 k-points): 67 s on 16 vCPUs (AMD EPYC).", "r²SCAN+rVV10 single point with independent-particle optics (76 atoms, 30 k-points, 263 bands, k·p interpolation between the k-points): 92 s on 16 vCPUs (Intel Xeon).", "r²SCAN+rVV10 single point with independent-particle optics (76 atoms, 30 k-points, 1 k-point for the optics, 109 empty bands): 40 s on 16 vCPUs (AMD EPYC).", "Together these used 53 vCPU-minutes."]}}